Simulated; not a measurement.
{"formula": "Sr2CrTaO6", "space_group": "Fm-3m", "property": "band gap and magnetic moments under pressure", "method": {"name": "r²SCAN+U (U = 1 eV on Cr), from cells of slightly less and more volume with the shape and atoms relaxed, at 0 K", "program": "dft", "known_error": "In our tests of r²SCAN on nine mostly stiff crystals without moments, the gap's dE/d ln V was on average 1.0 eV from the measured one and its dE/dP 7 meV per GPa, though a soft crystal's error per GPa can be many times that, and those tests say nothing of a magnet's slopes."}, "notes": ["The slopes leave out spin–orbit coupling, which can change them.", "The remaining notes are on the crystal's structure and ground state.", "In our tests on oxides, the gap in r²SCAN with a U missed measured ones by 0.5 eV on average, and was about as often too wide as too narrow.", "r²SCAN+U can choose the wrong magnetic order, or give one to a crystal that really has none."], "values": {"gap_slope_with_pressure_meV_per_GPa": -23.6, "gap_slope_with_log_volume_eV": 4.3, "least_direct_gap_slope_with_log_volume_eV": 3.74, "log_moment_slope_with_log_volume": 0.21, "hydrostatic_bulk_modulus_GPa": 182}, "structure": {"cell": {"a": 7.895}, "sites": [["Sr", "8c", 0.25, 0.25, 0.25], ["Cr", "4a", 0, 0, 0], ["Ta", "4b", 0.5, 0.5, 0.5], ["O", "24e", 0.25, 0, 0]], "relaxed_in": "r²SCAN+U (U = 1 eV on Cr)", "starting_structure": "a calculated one from the Materials Project"}, "ground_state": {"method": "r²SCAN+U", "program": "dft", "energy_above_hull_meV_per_atom": 0, "band_gap_eV": 2.59, "band_gap_with_spin_orbit_eV": 2.58, "magnetic_order": "antiferromagnetic"}, "notes_on_the_results": {"notes": ["With 2% less and more volume (steps of 0.02 in ln V), and the shape and atoms relaxed, in the same magnetic order, the pressure changes by +3.81 and −3.48 GPa, which is a bulk modulus of 182 GPa.", "The r²SCAN+U gap changes by −87 meV when squeezed and by +85 meV when stretched, so dE/d ln V is 4.30 eV and dE/dP is −23.6 meV per GPa.", "The least direct gap changes by −76 meV when squeezed and by +74 meV when stretched, so its dE/d ln V is 3.74 eV and its dE/dP is −20.5 meV per GPa.", "The integral of the spin density's size, which is 0.31 μB per atom, changes by −0.42% when squeezed and by +0.43% when stretched, so d ln m/d ln V is 0.21."]}, "run_times": {"this_property": ["r²SCAN+U relaxation in a fixed cell, 5 runs (20 atoms, 150 k-points, spin-polarised): from 28 s (1 step) to 41 s (3 steps) on 16 vCPUs, summing to 2.8 min.", "r²SCAN+U single point with band energies, 3 runs (20 atoms, 150 k-points, bands at 28 k-points, spin-polarised): 13 to 16 s each on 16 vCPUs (AMD EPYC), summing to 43 s.", "Together these used 56 vCPU-minutes."]}}